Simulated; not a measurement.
{"formula": "SrGeSeO6", "space_group": "P-31c", "property": "elastic stiffness", "method": {"name": "r²SCAN, from the stresses under strains of about 1% with the atoms relaxed, at 0 K", "program": "dft", "known_error": "In our tests of r²SCAN on semiconductors and insulators without moments, the bulk modulus was typically 6% from the measured one (167 crystals), and the shear modulus 4%, mostly too high (57)."}, "notes": ["The constants are the independent ones, in Voigt's notation, with x along a and y in the plane of a and b.", "The first three moduli are a polycrystal's, as Hill's means of Reuss's and Voigt's bounds, and they give the sound speeds and the Debye temperature. The hydrostatic bulk modulus is a single crystal's, in the limit of zero pressure. The minimum conductivity is Cahill's estimate of what vibrations alone would carry in the same solid fully disordered, at high temperature, and isn't the crystal's.", "An elastically stable crystal can still have unstable vibrations.", "The remaining notes are on the crystal's structure and ground state.", "The gap in r²SCAN is typically 20 to 30% too narrow, by our tests."], "structure": {"cell": {"a": 4.904, "c": 10.881}, "sites": [["Sr", "2b", 0, 0, 0], ["Ge", "2c", "1/3", "2/3", 0.25], ["Se", "2d", "2/3", "1/3", 0.25], ["O", "12i", 0.0132, 0.3884, 0.6545]], "relaxed_in": "r²SCAN", "starting_structure": "a calculated one from the Alexandria database"}, "values": {"bulk_modulus_GPa": 121, "shear_modulus_GPa": 62.1, "young_modulus_GPa": 159, "poisson_ratio": 0.28, "elastically_stable": true, "elastic_constants_GPa": {"C11": 280, "C12": 111, "C13": 57.7, "C33": 150, "C44": 48.5, "C15": 23.4}, "density_g_per_cm3": 4.91, "hydrostatic_bulk_modulus_GPa": 113, "bulk_modulus_bounds_GPa": [113, 129], "shear_modulus_bounds_GPa": [55.7, 68.5], "universal_anisotropy_index": 1.3, "bulk_over_shear_modulus": 1.95, "young_moduli_along_x_y_z_GPa": [206, 206, 133], "linear_compressibilities_along_x_y_z_per_TPa": [1.78, 1.78, 5.28], "longitudinal_sound_speed_km_per_s": 6.44, "transverse_sound_speed_km_per_s": 3.56, "mean_sound_speed_km_per_s": 3.96, "debye_temperature_K": 507, "minimum_lattice_thermal_conductivity_W_per_m_K": 1.4}, "ground_state": {"method": "r²SCAN", "program": "dft", "energy_above_hull_meV_per_atom": 112, "magnetic_order": "none"}, "run_times": {"this_property": ["r²SCAN relaxation in a fixed cell for the elastic constants, 5 runs (18 atoms, 108 k-points): from 5 s (1 step) to 28 s (5 steps) on 16 vCPUs, summing to 71 s."]}}